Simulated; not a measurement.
{"formula": "Mn2FeSnN", "space_group": "P4/mmm", "property": "optical response and colour of a metal", "method": {"name": "r²SCAN", "program": "dft", "known_error": "In our tests on 21 metals, its reflectance near 633 nm missed the measured one by 4 percentage points in the median, but by 19 to 28 in copper, TiN and AuAl₂, and in an earlier test by 38 in VN."}, "notes": ["The spectrum is that of independent particles, without local fields or spin–orbit coupling. The free electrons' damping isn't calculated, but taken as 0.1 eV. The transitions between bands are smeared by 0.1 eV, and their lifetimes, which would smooth peaks and dips, are left out.", "A reflectance is a flat surface's at normal incidence, and the colour is that of its mirror reflection in daylight. They and ε are means over polarisations. The film is free-standing and has that mean ε, and the sunlight is AM1.5G. The sphere is far smaller than the wavelength, and a value for a range is a mean over photon energy.", "These are the figures of the magnetic order that is given, and can change much with that order. The plasma energy and colour can be far off if the moments are false. Its magnetic order, with its orbitals, has less symmetry than the structure, and so adds to any difference between polarisations. Domains, or warmth, would average that part out.", "The lowest plasmon is taken as the first energy at which ε₁ rises through zero with an ε₂ under 2, or under 5 if that zero is sharp. The strongest peak of energy loss can lie far higher. Over 8 eV ε₁ often grazes zero, so the plasmon can be many eV wide, and another zero could have counted. Its energy hasn't been tested against measurement.", "The remaining notes are on the crystal's structure and ground state.", "r²SCAN can give a metal moments that are too large, or that the real one lacks, and can choose the wrong order.", "r²SCAN's large moments on Mn made several metals' volumes over 5% too large in our tests.", "r²SCAN puts the magnetic metals Cr, Fe and Co too low in energy beside many of their compounds, so this crystal's energy above the hull may be too high."], "caution": "The crystal's structure or ground state is in some doubt; see the notes after the results.", "values": {"unscreened_plasma_energy_of_free_electrons_eV": 3.7, "polarisation_of_plasmon_and_onset": "none, as they are those of the mean ε", "lowest_plasmon_eV": 15.17, "interband_onset_eV": null, "reflectance_percent": {"450 nm": 47, "550 nm": 50, "633 nm": 52, "650 nm": 53}, "permittivity_at_633_nm": {"ε1": 0.41, "ε2": 19}, "interband_ε2": {"0.5 eV": 38, "0.75 eV": 31, "1 eV": 31, "1.25 eV": 29, "1.5 eV": 25, "2 eV": 18, "3 eV": 14, "5 eV": 8.4}, "colour_CIELAB": {"L*": 76, "a*": 1, "b*": 3, "C*": 3}, "sunlight_absorbed_by_an_opaque_piece_percent": 45, "daylight_through_a_10_nm_film_percent": 27, "width_of_hyperbolic_range_eV": null, "absorption_of_a_small_sphere_in_water_um2_per_um3": {"400 to 700 nm": 16, "700 to 1350 nm": 5.3}, "mean_interband_ε2_from_800_to_2500_nm": 30}, "structure": {"cell": {"a": 4.128, "c": 3.877}, "sites": [["Mn", "2e", 0, 0.5, 0.5], ["Fe", "1a", 0, 0, 0], ["Sn", "1c", 0.5, 0.5, 0], ["N", "1b", 0, 0, 0.5]], "relaxed_in": "r²SCAN", "starting_structure": "a calculated one from the Alexandria database"}, "ground_state": {"method": "r²SCAN", "program": "dft", "energy_above_hull_meV_per_atom": 95, "magnetic_order": "ferrimagnetic", "kind_of_order_is_decided_in_this_method": false}, "notes_on_the_results": {"notes": ["The free electrons' plasma energy is 3.70 eV (3.8 across c and 3.5 along c). The mean ε₁ first rises through zero at 0.78 eV, but with an ε₂ of 34 that is too damped to count as a plasmon. The lowest zero that is sharp, or has little loss, is the plasmon at 15.17 eV.", "The mean ε₂ of the transitions between bands is already over 1 at 0.3 eV, the lowest energy that is looked at, so no onset is given. A clear window, in which it stays under 1 just above the plasmon, is looked for only where the plasmon lies under 5 eV.", "At 633 nm, by axis, ε is 0.77 + 19i across c and −0.31 + 18i along c. Depending on the polarisation, the reflectance runs from 51 to 54%, a contrast of 3 points.", "The absorption of a small sphere of it in water has no strong, clear peak between 0.5 and 5 eV, but rises to 56 μm² per μm³ by 5 eV. The sphere's plasmon needs ε₁ near −3.5 and a small ε₂.", "From 1.51 eV to 2.62 eV, ε₁ is negative for one polarisation and positive for another, and that is the widest of several such stretches. But to count as hyperbolic it has to be larger in size than ε₂ in both, and no such range is 0.05 eV wide. Within that stretch it comes nearest at 2.20 eV, where ε is −0.68 + 17i across c and 1.4 + 16i along c.", "The order of its spins splits polarisations that the structure makes alike, so its contrast between polarisations and any hyperbolic range may owe something to that order, and aren't given as values.", "The remaining notes are on the crystal's structure and ground state.", "The magnetic order is undecided, since most of the net moment is that of Fe spins, alone or in chains or layers, on which the other spins' couplings largely cancel, and no order was obtained that differs only in that these alternate.", "In its magnetic order, a distortion strains the crystal by up to 0.8%, which is averaged out in the structure that is given."]}, "run_times": {"this_property": ["r²SCAN single point with independent-particle optics (5 atoms, 1,296 k-points, 648-point k-mesh for the optics, 72 bands, k·p interpolation between the k-points, spin-polarised): 99 s on 4 vCPUs (AMD EPYC)."]}}